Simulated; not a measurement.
{"formula": "ZrAs", "space_group": "R3m", "property": "Bader charges", "method": {"name": "r²SCAN, with Bader's analysis of the density", "program": "our DFT code", "known_error": "In our tests on over 100 crystals, our DFT code's and VASP's mean charges of an element differed by 0.01 e in the median, and by about 0.3 e at most, in perchlorates, where our DFT code's match a calculation with all the electrons."}, "notes": ["Sites are numbered by element in the order of the structure's list, and are given only where an element's atoms differ by 0.05 e or more.", "A Bader charge is not an oxidation state: in a salt it's usually smaller, and in an alloy it also counts how the atoms share the space.", "Our own script averages the atoms' charges, and gives any maximum of the density on a bond between two like atoms of a non-metal or metalloid to those atoms.", "Electrons between the atoms, as in an electride, count as an atom's unless the density has a maximum there."], "structure": {"cell": {"a": 3.784, "c": 19.82}, "sites": [["Zr", "3a", 0, 0, 0], ["Zr", "3a", 0, 0, 0.1767], ["As", "3a", 0, 0, 0.4205], ["As", "3a", 0, 0, 0.5892]], "relaxed_in": "r²SCAN", "starting_structure": "a calculated one from the Alexandria database"}, "values": {"mean_charges_e": {"Zr": 1.61, "As": -1.61}, "charges_of_unlike_sites_e": {"Zr1": 1.69, "Zr2": 1.54, "As1": -1.51, "As2": -1.72}, "mean_basin_volumes_Å3": {"Zr": 15.0, "As": 26.0}}, "ground_state": {"method": "r²SCAN", "program": "our DFT code", "energy_above_hull_meV_per_atom": 43, "magnetic_order": "none"}, "notes_on_the_results": {"notes": ["The remaining notes are on the crystal's structure and ground state.", "The crystal lies 43 meV per atom above another structure of this formula, a measured one (COD 9008970) in space group P6_3/mmc."]}, "run_times": {"this_property": ["Our DFT code, r²SCAN single point with Bader charges (4 atoms, 2,916 k-points): 55 s on 4 vCPUs (Intel Xeon)."]}}